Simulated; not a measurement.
{"formula": "Ge2TeSe", "space_group": "Pm", "property": "doping limits", "method": {"name": "r²SCAN+rVV10 supercells of the charged native defects, at one k-point, corrected for their size, and set against HSE06's band edges", "program": "VASP 6.6.1, with our DFT code for the band edges and the permittivity, and pydefect 0.10.1 for the correction", "known_error": "Where two crystals' limits differed by 0.75 eV or more, the one with the lower value had reached the higher measured carrier density in 26 of 26 p-type pairs, mostly against three oxides, and 36 of 47 n-type ones, and in wide gaps the limits can be too hopeful by 0.7 eV or more."}, "notes": ["A limit is the Fermi level at which the first of these native defects costs nothing, and says nothing of whether a dopant dissolves or is shallow."], "caution": "The crystal's structure or ground state is in some doubt; see the notes after the results.", "values": {"host_band_gap_eV": 0.2, "p_type_limit_above_valence_band_eV": -0.8, "n_type_limit_below_conduction_band_eV": 0.58, "growth_for_these_limits": "the best for each doping"}, "structure": {"cell": {"a": 4.276, "b": 4.045, "c": 5.91, "beta": 94.32}, "sites": [["Ge", "1a", 0, 0, 0], ["Ge", "1b", 0.4645, 0.5, 0.4688], ["Te", "1a", 0.9223, 0, 0.5162], ["Se", "1b", 0.3965, 0.5, 0.03]], "relaxed_in": "r²SCAN+rVV10", "starting_structure": "an ordered model of a disordered alloy, made by putting other elements into a structure from the Materials Project or the Crystallography Open Database and relaxing it with the learned potential PET-OMat"}, "ground_state": {"method": "r²SCAN+rVV10", "program": "our DFT code", "energy_above_hull_meV_per_atom": 58, "magnetic_order": "none"}, "notes_on_the_results": {"notes": ["The limits are from vacancies of Ge, Te and Se; interstitial Ge, Te and Se; the antisites Se on Ge, Te on Ge, Ge on Se and Ge on Te. Net charges are in brackets, with any spin. With its electrons paired, each is taken at its usual charges. Unpaired electrons are tried where one of those states has a level for them. A listed state needn't be the defect's stable one anywhere in the gap, and at a high charge may include carriers that the host traps beside it. The supercell has 48 atoms, and its images lie 11.1 Å apart. There, at one mean-value k-point, away from Γ, VASP relaxed 28 defect structures with PBEsol, and then, with r²SCAN+rVV10, each defect's best at each charge that it held. A relaxation stops, often at its first step in the second functional, once it is predicted to gain under 4 meV more in the first or 8 meV in the second, and that gain is counted. One that runs out of steps may have up to 50 meV left. The size correction (after Kumagai and Oba) uses a static permittivity of 37 to 99 by axis, from our DFT code's perturbation theory with r²SCAN. That functional gives this crystal next to no gap, so the permittivity is a rough one, from a coarse k-mesh that avoids the points of high symmetry.", "Aligned by the mean electrostatic potential, HSE06's valence-band top lies 0.05 eV below r²SCAN+rVV10's, and its conduction-band bottom 0.13 eV above r²SCAN+rVV10's, whose gap is 0.03 eV with the supercell's settings. Since its bands meet or nearly do, r²SCAN+rVV10's edges needn't be the same states as HSE06's, so whatever rests on them is rough. Spin–orbit coupling is left out, and may narrow that gap by up to a few tenths of an eV. The chemical potentials are bounded by the crystal's competing phases, calculated in our DFT code with r²SCAN+rVV10 at 0 K. Any lower form of its own formula is ignored. These energies put the crystal 58 meV per atom above its competing phases of other formulas, so it is taken as level with them, which narrows the chemical potentials' range or fixes them. No growth is in equilibrium with so unstable a crystal. Its own atoms' chemical potentials are on average 0.06 eV higher than those that are used, and one element's may be many times that, which could shift a limit either way.", "p-type limit: −0.80 eV, counted from the valence-band top into the gap, and so inside the band. Only with the Fermi level there would Te on Ge (2+) cost nothing. This is with chemical potentials, counted from the elements at 0 K, of 0.00 eV for Ge, −0.14 eV for Te and −0.48 eV for Se, in equilibrium with elemental Ge, solid GeSe from Alexandria and solid GeTe from Alexandria. The limit depends on how stable solid GeSe really is, for which only a predicted structure was used.", "In that growth, with the Fermi level at the valence-band top, the formation energies, in the order in which the donors would pin it, are 1.59 eV for Te on Ge (2+), 1.68 eV for the Te vacancy (2+), 2.11 eV for interstitial Ge (2+), 2.36 eV for the Se vacancy (2+), 2.29 eV for the Se vacancy (+, spin 1/2) and 2.32 eV for interstitial Ge (+, spin 1/2). Where a defect costs more at a greater charge, by these energies it never takes that charge with the Fermi level in the gap. Te on Ge (2+) has 2 Se at 2.74 to 3.33 Å and 4 Te at 2.90 to 3.22 Å, where Ge had 2 Se at 2.59 to 3.35 Å and 4 Te at 2.81 to 3.10 Å.", "n-type limit: 0.58 eV, counted from the conduction-band bottom into the gap. With the Fermi level there, the Ge vacancy (2−) costs nothing. This is in the same growth.", "In that growth, with the Fermi level at the conduction-band bottom, the formation energies, in the order in which the acceptors would pin it, are −1.17 eV for the Ge vacancy (2−), 0.03 eV for the Se vacancy (3−, spin 1/2), 0.10 eV for Ge on Se (2−), 0.42 eV for Ge on Te (2−), 0.42 eV for the Se vacancy (2−), 1.58 eV for interstitial Se (2−), 1.67 eV for interstitial Te (2−) and 1.98 eV for interstitial Te (−, spin 1/2). Around the Ge vacancy (2−), its 2 nearest Se (at first 2.64 Å away) move about 0.3 Å outwards, and its 2 nearest Te (at first 2.85 to 3.09 Å away) move about 0.15 Å inwards.", "Interstitial Ge (4+), interstitial Ge (3+), Se on Ge (2+), Se on Ge (+) and Te on Ge (+) are left out, since each doesn't hold that charge here, and takes electrons from the valence band or from distant atoms. The Te vacancy (2−) and the Te vacancy (−) are left out, since each doesn't hold that charge here, and gives electrons to the conduction band or to distant atoms. Whether a defect holds a charge was tested only in PBEsol or r²SCAN, so a state that is left out might be held with the Fermi level between r²SCAN's band edge and HSE06's. A hole or an electron in a wide orbital that is made of a band's own states is taken to move with that band's edge from r²SCAN to HSE06. The formation energies above include that change, which is 0.13 eV for interstitial Ge (+, spin 1/2), 0.10 eV for the Se vacancy (2−), 0.05 eV for the Se vacancy (3−, spin 1/2) and 0.05 eV for interstitial Te (−, spin 1/2). Far inside a band, a charge state that wasn't calculated can form first. So may one that the defect doesn't hold at the band's edge. Such a limit can therefore be too hopeful, by up to about 1 eV.", "The remaining notes are on the crystal's structure and ground state.", "The ground state's bands, in r²SCAN+rVV10, touch or overlap only slightly, and that functional can close a real gap."]}, "run_times": {"this_property": ["Our DFT code, r²SCAN single point, 2 runs (4 atoms): 5 s (90 k-points) and 8 s (350 k-points) on 4 vCPUs (AMD EPYC).", "Our DFT code, r²SCAN single point with band energies, 6 runs (4 atoms): from 6 s (216 k-points, bands at 20 k-points) to 15 s (216 k-points, bands at 339 k-points) on 4 vCPUs (AMD EPYC), summing to 53 s.", "Our DFT code, r²SCAN single point with band energies (4 atoms, 216 k-points, bands at 2,024 k-points): 24 s on 16 vCPUs (AMD EPYC).", "Our DFT code, HSE06 single point with band energies, 4 runs (4 atoms, 168 k-points): from 54 s (bands at 3 k-points) to 3.1 min (bands at 9 k-points) on 16 vCPUs, summing to 6.4 min.", "Our DFT code, r²SCAN DFPT permittivity and Born charges with their ground state (4 atoms, 72 k-points): 79 s on 4 vCPUs (AMD EPYC).", "Our DFT code, r²SCAN DFPT Γ-point phonons with their ground state (4 atoms, 72 k-points): 3.1 min on 4 vCPUs (AMD EPYC).", "pydefect, finite-size charge corrections, 43 runs: 2 to 3 s each on 4 vCPUs, summing to 2.0 min.", "Its runs, timed or not, include those on the perfect crystal, and any on an element, but not those behind its hull of competing phases."]}}